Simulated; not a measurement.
{"formula": "YSc2Mg6", "space_group": "P6/mmm", "property": "surface energy and work function", "of": {"face": "(1 1 -2 0)", "termination": "Mg (out of 3 Mg), with 2 Mg (out of 3 Mg) at 1.50 Å and YSc2 at 2.99 Å beneath it as cut"}, "method": {"name": "r²SCAN on a slab", "program": "dft", "known_error": "In our r²SCAN tests, work functions were 0.2 eV too low on average and up to 0.7 (37 faces of 16 crystals), and five elements' mean surface energies within 21% of measurement; compounds' are untested."}, "notes": ["The surface stress is rough: in our test on one face of a metal, it went from 0.8 to 1.9 N/m with the mesh and the thickness.", "The cut isn't flat, but goes round some atoms.", "The cut breaks 32.4 Sc–Mg (3.34 Å) and 8.1 Mg–Mg (2.87 Å) bonds per nm², for the two new faces together.", "The slab is bare and stoichiometric. A learned potential (PET-OMat) chose its cut and starting positions, from which r²SCAN relaxed it. A reconstruction may have been missed, and no other thickness was tried."], "structure": {"cell": {"a": 8.855, "c": 3.221}, "sites": [["Y", "1a", 0, 0, 0], ["Sc", "2c", "1/3", "2/3", 0], ["Mg", "6k", 0.3381, 0, 0.5]], "relaxed_in": "r²SCAN", "starting_structure": "a calculated one from the Alexandria database", "slab": {"atoms": 27, "thickness_A": 13.3, "surface_cell": {"a": 3.22, "b": 15.34, "gamma": 90.0}}}, "values": {"surface_energy_J_per_m2": 1.11, "work_function_eV": 3.52, "tensile_surface_stress_averaged_over_directions_N_per_m": 0.6, "outer_atoms_move_out_from_slab_middle_A": {"Mg": -0.1}}, "ground_state": {"method": "r²SCAN", "program": "dft", "energy_above_hull_meV_per_atom": 40, "magnetic_order": "none"}, "notes_on_the_results": {"notes": ["Another cut of this face gives 1.04 J/m²."]}, "run_times": {"this_property": ["The learned potential PET-OMat, first guess at the structure, which DFT may not use (9 atoms): 10 s on 4 vCPUs (AMD EPYC).", "The learned potential PET-OMat, screening and relaxations of candidate slabs, 4 runs (at most 112 atoms): from 41 s (1 face) to 2.0 min (10 faces) on 16 vCPUs, summing to 4.8 min.", "r²SCAN relaxation in a fixed cell, 5 runs (cell with vacuum): from 24 s (27 atoms, 36 k-points, 3 steps) to 2.6 min (72 atoms, 15 k-points, 4 steps) on 16 vCPUs (Intel Xeon), summing to 5.2 min.", "r²SCAN single point, 6 runs: from 11 s (18 atoms, 119 k-points, cell with vacuum) to 2.4 min (72 atoms, 28 k-points, cell with vacuum) on 16 vCPUs, summing to 4.5 min.", "r²SCAN single point, 3 runs (9 atoms): from 23 s (1,029 k-points) to 58 s (1,071 k-points) on 4 vCPUs (Intel Xeon), summing to 2.3 min.", "Together these used 4.0 vCPU-hours.", "These runs were for 5 cuts of its faces together."]}}